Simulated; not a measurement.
{"formula": "Zn2SnO4", "space_group": "Cmmm", "property": "large polarons", "method": {"name": "r²SCAN, by Fröhlich's model and Feynman's solution of it, from the band masses, the Born charges and the vibrations at Γ", "program": "dft", "known_error": "In our tests on six simple semiconductors and halides, the electrons' coupling lay within 20% of the value that follows from measurements in five (listed by Devreese, arXiv:cond-mat/0004497) and was half of it in CuCl (whose measured phonon we took from memory), and holes, edges of d or f bands and compounds of Pb, Bi or Po weren't tested."}, "notes": ["Spin–orbit coupling is left out. Where an edge is made of the levels of Sn, other than s levels, it can change that carrier's mass severalfold, and the other values change with the mass.", "Masses are in electron masses, at the polar phonons' energy from each band edge, and α is the Fröhlich coupling. The model leaves out short-range forces, which can trap a carrier whatever its α.", "Here k is in the reciprocal vectors of the cell that is given.", "The remaining notes are on the crystal's structure and ground state.", "The gap of an oxide of Zn, Cd, In or tetravalent Sn in r²SCAN is often half the real one."], "caution": "Some of these results are doubtful; see the notes after them.", "values": {"electron_frohlich_coupling": 1.33, "electron_polaron_binding_meV": 68, "electron_polaron_mass_m_e": 0.26, "hole_frohlich_coupling": 5.78, "hole_polaron_binding_meV": null, "hole_polaron_mass_m_e": null, "mean_longitudinal_polar_phonon_meV": 50}, "structure": {"cell": {"a": 5.701, "b": 8.912, "c": 3.222}, "sites": [["Zn", "4i", 0, 0.163, 0], ["Sn", "2c", 0.5, 0, 0.5], ["O", "4g", 0.2533, 0, 0], ["O", "4j", 0, 0.2759, 0.5]], "relaxed_in": "r²SCAN", "starting_structure": "a guess, made by putting other elements into another crystal's structure, and relaxing or resizing it with learned potentials"}, "ground_state": {"method": "r²SCAN", "program": "dft", "energy_above_hull_meV_per_atom": 51, "magnetic_order": "none"}, "notes_on_the_results": {"notes": ["ε∞ is 4.32 and ε₀ is 19.9, and 1/ε∞ − 1/ε₀, as a mean over directions, is 0.169. The longitudinal polar modes that screen most lie between 18 and 88 meV. One mean stands for them only roughly.", "Electrons, at Γ: the conductivity mass is 0.21, and α uses ⟨√m⟩² = 0.21. Summed over the polar modes, α is 1.33, and with a mean phonon of 50 meV the length √(ħ/2mω) is 19.1 Å. The polaron is bound by 67.8 meV, and its mass is 0.26.", "Holes, at the zone-boundary point k = (0, 0, 0.5): the conductivity mass is 2.8, and α uses ⟨√m⟩² = 4.9. Summed over the polar modes, α is 5.78, and with a mean phonon of 53 meV the length √(ħ/2mω) is 3.8 Å. The polaron is bound by 343 meV, and its mass is 440. With the band's anisotropy, the coupling is taken to add to the polaron's mass as α = 10.68 would in a round band. By direction and band, the masses run from about 1.0 to 24 or more, so one mass stands for them only roughly. The polaron's binding and mass count as no value, since so strongly coupled a carrier may well trap itself and hop, which a large polaron's model doesn't describe.", "With so narrow a calculated gap, ε∞ and a light band's mass can be far off, and the polarons' values with them.", "The remaining notes are on the crystal's structure and ground state.", "Another structure of this formula, one from the Materials Project in space group Imma, lies 32 meV per atom below the crystal."]}, "run_times": {"this_property": ["r²SCAN DFPT Γ-point phonons, permittivity and Born charges with their ground state (7 atoms, 288 k-points, further k-points of its own for the field's response): 37 s on 16 vCPUs (AMD EPYC).", "r²SCAN single point with band energies, 5 runs (7 atoms, 120 k-points): from 5 s (bands at 6 k-points) to 7 s (bands at 23 k-points) on 4 vCPUs (AMD EPYC), summing to 31 s.", "Together these used 12 vCPU-minutes."]}}